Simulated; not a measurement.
{"formula": "Sr3Ca5Mn7FeO24", "space_group": "Cm", "property": "orbital make-up of the electronic states", "method": {"name": "r²SCAN+U (U = 1.7 eV on Mn and 2.5 eV on Fe), with Löwdin's projections of the states", "program": "our DFT code", "known_error": "In our tests on eleven compounds of Cr to Ni, VASP's U, which acts on other orbitals than our DFT code's, gave the d states 1 to 9 points more of the valence edge, in one made the lowest empty state another band's, and moved the d states' centre up by up to 0.4 eV and the anion's p down by up to 0.6 in the five where those were compared, while another choice of orbitals often changes a share by 10 to 60% of itself."}, "notes": ["Our DFT code projects the states on free atoms' orbitals, made orthogonal by Löwdin's method, and our own script averages over energy, so counts and shares are approximate.", "A shell's centre is the mean energy of the middle 80% of its filled states, over all its element's atoms, and its marks are the means around their 10% and 90% points. Its count includes its share of the bonds, so a formally empty shell has one too.", "What a shell has below the lowest energy that is counted, as in the 2s bands of N, O and F, is left out, so its count can be short.", "Energies are from the Fermi level, and states are counted down to −12 eV. A shell may have gaps between its marks, so its centre is a mean and needn't be a level. Weight in a distant band can pull a mark far out, and the centre too.", "The U lowers the filled states of the shell that it acts on and raises the empty ones, so these figures depend on its size.", "Densities of states are of both spins, and are converged to about 5%, except beside narrow peaks and in dips. Those at the Fermi level are averaged over about 0.1 eV, so beside a steep edge they take in its tail.", "The rest of the states lies in shells that aren't named, such as most elements' outer s, or in no orbital, as between the atoms. Most metals' empty p shells aren't projected on, so their neighbours' counts and shares take in part of that weight.", "The empty d shells of Sr and Ca are projected on for the shares, and not for the counts.", "The d shells of Sr and Ca are wide enough to take in part of the neighbours' states, so their weight at the Fermi level can be too high.", "The remaining notes are on the crystal's structure and ground state.", "r²SCAN+U can choose the wrong magnetic order, or give one to a crystal that really has none."], "caution": "The crystal's structure or ground state is in some doubt; see the notes after the results.", "structure": {"cell": {"a": 10.72, "b": 10.619, "c": 7.486, "beta": 90}, "sites": [["Sr", "2a", 0, 0, 0], ["Sr", "4b", 0.2482, 0.2501, -0.0001], ["Ca", "2a", -0.002, 0, 0.499], ["Ca", "2a", 0.505, 0, 0.0001], ["Ca", "2a", 0.4976, 0, 0.5002], ["Ca", "4b", 0.2513, 0.2481, 0.4995], ["Mn", "2a", 0.2505, 0, 0.2532], ["Mn", "2a", 0.2504, 0, 0.7463], ["Mn", "2a", 0.7481, 0, 0.2534], ["Mn", "4b", 0.0001, 0.2511, 0.2532], ["Mn", "4b", -0.0001, 0.2508, 0.7465], ["Fe", "2a", 0.748, 0, 0.7464], ["O", "2a", 0.2164, 0, 0.4998], ["O", "2a", 0.283, 0, -0.0001], ["O", "2a", 0.7715, 0, 0.0011], ["O", "2a", 0.7162, 0, 0.4984], ["O", "4b", 0.0326, 0.2497, 0.4994], ["O", "4b", -0.024, 0.2531, 0.0002], ["O", "4b", 0.1199, 0.3776, 0.7765], ["O", "4b", 0.1206, 0.3779, 0.2223], ["O", "4b", 0.125, 0.1252, 0.2259], ["O", "4b", 0.1251, 0.1252, 0.7736], ["O", "4b", 0.3735, 0.3746, 0.2856], ["O", "4b", 0.3742, 0.1253, 0.2896], ["O", "4b", 0.3739, 0.1253, 0.7105], ["O", "4b", 0.3739, 0.3739, 0.7145]], "relaxed_in": "r²SCAN+U (U = 1.7 eV on Mn and 2.5 eV on Fe)", "starting_structure": "a calculated one from the Materials Project"}, "values": {"filled_shells": {"Mn 3d": {"electrons_per_atom": 4.8, "centre_eV": -4.26, "lower_mark_eV": -5.7, "upper_mark_eV": -1.2}, "Fe 3d": {"electrons_per_atom": 5.6, "centre_eV": -5.81, "lower_mark_eV": -7.0, "upper_mark_eV": -1.9}, "O 2p": {"electrons_per_atom": 5.1, "centre_eV": -2.58, "lower_mark_eV": -5.4, "upper_mark_eV": -0.6}}, "states_at_the_fermi_level_per_eV_per_atom": 0.039, "mean_states_per_eV_per_atom_in_ranges_from_the_fermi_level": {"−1.5 to 0 eV": 0.86, "−0.3 to 0 eV": 0.1, "0 to 0.3 eV": 0.037, "0 to 1.5 eV": 0.043}, "shares_at_the_fermi_level_percent": {"O 2p": 72, "Fe 3d": 13, "Mn 3d": 10, "Ca 3d": 1, "the rest": 4}, "states_at_the_fermi_level_per_eV_per_atom_of_its_element": {"Sr 4d": 0.002, "Ca 3d": 0.002, "Mn 3d": 0.021, "Fe 3d": 0.2, "O 2p": 0.046}}, "ground_state": {"method": "r²SCAN+U", "program": "our DFT code", "energy_above_hull_meV_per_atom": 40, "magnetic_order": "ferrimagnetic"}, "notes_on_the_results": {"notes": ["Within 1.5 eV of the Fermi level the density of states, per eV and atom and averaged over about 0.1 eV, is highest (1.32) at −0.65 eV. It stays above half of that from −1.88 to −0.43 eV, which reaches beyond those 1.5 eV. Within 1.5 eV of the Fermi level it is lowest (0.001) at +0.90 eV.", "The remaining notes are on the crystal's structure and ground state.", "The electrons with a U may settle in several states, and this is the lowest that a search found in this cell.", "The crystal comes out as a metal with its U, which suits insulators: a U favours moments, and an order of charges or orbitals that would open a gap can be missed."]}, "run_times": {"this_property": ["Our DFT code, r²SCAN+U single point with density of states, 2 runs (40 atoms, 5×5×5 k-mesh, 9×9×9 k-mesh for the density of states, spin-polarised): 22 to 23 min each on 16 vCPUs (Intel Xeon).", "Of these, the runs added for the analysis of the shells (methods run: r²SCAN+U) used 6.3 vCPU-hours.", "Of these, the runs added for the analysis of the Fermi level (methods run: r²SCAN+U) used 5.9 vCPU-hours.", "A calculation may also rest on runs that weren't added for it."]}}